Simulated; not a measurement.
{"material": "amorphous W₅₈B₃₇Co₅", "nominal_atomic_percent": {"B": 37.0, "Co": 5.0, "W": 58.0}, "how_its_cells_were_made": "The learned potential PET-OMat-S 1.0 cooled 6 melts of about 100 atoms (starting temperature 4500 K) at 120 K/ps, with its pressure corrected to DFT's, to 45% of their starting temperature, and then to 300 K in a few ps. VASP, in r²SCAN at one k-point, with collinear spin from a ferromagnetic start, then relaxed each glass's atoms and volume at 0 K. So fast a quench leaves more disorder than a real glass has, and the composition may really crystallise or unmix.", "cell": "Number 6 of 6. One cell's values scatter about the glass's.", "atoms_in_the_cell": {"B": 37, "Co": 5, "W": 58}, "structure": {"method": "A learned potential's quench, relaxed in r²SCAN by VASP.", "cubic_cell_side_angstrom": 10.671, "positions_angstrom": {"B": [[5.17, 6.2, 9.84], [0.43, 6.03, 10.22], [1.77, 5.42, 3.17], [9.81, 3.37, 3.77], [6.79, 8.14, 3.77], [1.55, 9.37, 1.79], [1.1, 2.41, 10.44], [3.99, 4.53, 0.93], [5.25, 10.33, 0.56], [4.14, 10.48, 9.7], [0.27, 10.01, 9.51], [8.77, 3.79, 9.45], [5.27, 0.38, 6.1], [9.64, 6.8, 6.58], [9.14, 1.27, 7.79], [5.45, 9.36, 3.74], [0.9, 5.8, 4.66], [9.74, 3.45, 1.87], [7.42, 4.92, 6.21], [0.01, 8.75, 2.85], [8.08, 0.59, 4.93], [1.31, 9.48, 5.89], [2.47, 1.46, 3.78], [0.51, 3.32, 6.85], [6.68, 9.69, 10.45], [8.12, 9.16, 0.76], [6.88, 2.45, 2.56], [3.02, 1.47, 2.04], [6.53, 6.58, 3.04], [5.8, 7.24, 8.47], [2.82, 8.14, 1.5], [2.25, 7.32, 8.39], [5.43, 2.82, 3.42], [2.53, 2.49, 9.27], [4.42, 4.57, 6.12], [3.94, 1.58, 10.02], [7.24, 2.86, 8.97]], "Co": [[2.91, 2.88, 0.51], [10.28, 5.38, 3.21], [4.78, 7.63, 4.18], [7.44, 0.37, 1.2], [8.55, 3.42, 7.47]], "W": [[6.95, 5.18, 8.84], [7.95, 4.58, 2.91], [1.75, 1.22, 6.02], [4.89, 3.7, 9.75], [4.03, 1.26, 7.8], [8.04, 6.72, 4.87], [4.32, 2.37, 5.27], [9.75, 7.95, 10.19], [6.14, 5.54, 1.09], [3.62, 10.15, 5.05], [3.35, 3.57, 2.91], [9.13, 5.26, 0.51], [7.45, 3.12, 0.55], [5.88, 3.54, 7.14], [2.74, 3.62, 7.33], [9.6, 1.81, 10.47], [10.15, 10.07, 1.16], [6.05, 8.54, 1.76], [2.97, 7.9, 6.37], [5.59, 4.9, 4.24], [0.59, 1.31, 8.32], [9.81, 1.9, 5.66], [3.7, 6.25, 2.24], [1.11, 5.75, 6.92], [1.61, 8.32, 10.27], [9.47, 10.05, 6.26], [8.72, 7.38, 2.17], [0.39, 3.99, 9.12], [2.49, 9.72, 8.19], [0.86, 1.88, 2.06], [2.02, 0.41, 0.02], [9.66, 4.73, 5.62], [8.92, 1.56, 2.83], [0.21, 8.31, 7.69], [0.67, 10.6, 3.96], [2.2, 8.21, 3.72], [7.95, 7.89, 7.58], [6.15, 0.72, 3.86], [9.45, 5.9, 8.52], [3.1, 5.7, 4.98], [7.17, 7.5, 10.17], [4.02, 5.89, 7.94], [4.34, 8.2, 10.34], [8.59, 9.57, 3.53], [0.77, 7.04, 1.66], [5.8, 6.59, 6.31], [1.05, 4.43, 1.26], [7.44, 2.9, 4.89], [10.58, 7.79, 4.87], [5.25, 9.38, 7.83], [5.08, 1.82, 1.4], [6.78, 9.35, 5.65], [2.64, 5.61, 10.05], [3.81, 10.09, 2.31], [8.59, 10.23, 9.21], [6.13, 1.05, 9.59], [7.12, 1.13, 6.99], [1.33, 3.52, 4.63]]}}, "density": {"method": "The volume that VASP's r²SCAN gave after the learned potential's quench.", "known_error": "Against 31 measured amorphous metals it was 3% high on average, and its root-mean-square error in a change was 9%.", "g_per_cm3": 15.5}}